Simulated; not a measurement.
{"formula": "AuBr2", "space_group": "P-1", "property": "relaxed structure and formation energy", "method": {"name": "r²SCAN+rVV10", "program": "dft", "known_error": "On crystals of molecules or chains in our tests, it missed measured formation enthalpies by 0.07 eV per atom and volumes by 3% on average. Its competing phases and elements may have used any of our builds. Put on one zero, their energies agreed within 0.13 meV per atom in nine of ten, but about one magnetic run in fifty ended in another state."}, "notes": ["The values with spin–orbit coupling rest on a further run, with no atom moved. All the others leave it out.", "The hull is built from a list of measured and predicted phases of these elements, in the same method. Most of those were relaxed by a learned potential and then loosely by DFT, which in a few left the potential's cell as it was.", "In our tests the cohesive energies of 22 transition metals missed by 0.4 eV per atom on average, and a compound carries its elements' errors in proportion.", "A label such as Au1 counts that element's sites, in the structure's order.", "The formation energy is relative to fcc Au and solid Br₂."], "caution": "Some of these results are doubtful; see the notes after them.", "structure": {"cell": {"a": 6.916, "b": 7.201, "c": 7.234, "alpha": 70.55, "beta": 92.26, "gamma": 92.49}, "sites": [["Au", "2i", 0.0034, 0.2314, 0.4814], ["Au", "2i", 0.2574, 0.8848, 0.942], ["Br", "2i", 0.1894, 0.5751, 0.2113], ["Br", "2i", 0.2249, 0.0741, 0.1641], ["Br", "2i", 0.2968, 0.6917, 0.7182], ["Br", "2i", 0.3151, 0.2003, 0.6571]], "relaxed_in": "r²SCAN+rVV10", "before_relaxation": {"source": "a guess, made by putting other elements into another crystal's structure, and relaxing or resizing it with learned potentials", "space_group": "P-1", "cell": {"a": 7.357, "b": 7.411, "c": 7.43, "alpha": 68.27, "beta": 87.8, "gamma": 87.02}, "sites": [["Au", "2i", 0.0084, 0.2213, 0.4686], ["Au", "2i", 0.2452, 0.8715, 0.9374], ["Br", "2i", 0.1871, 0.573, 0.2212], ["Br", "2i", 0.2347, 0.0614, 0.147], ["Br", "2i", 0.2699, 0.6772, 0.7224], ["Br", "2i", 0.294, 0.1761, 0.641]]}}, "values": {"formation_energy_eV_per_atom": -0.151, "energy_above_hull_meV_per_atom": 2, "cohesive_energy_eV_per_atom": 2.41, "band_gap_eV": 0.72, "gap_is_direct": false, "least_direct_gap_eV": 1.01, "density_g_per_cm3": 6.99, "volume_Å3_per_atom": 28.27, "magnetic_order": "none", "formation_energy_with_spin_orbit_eV_per_atom": -0.141, "band_gap_with_spin_orbit_eV": 0.7, "least_direct_gap_with_spin_orbit_eV": 0.97, "dimensions_of_bonding": 1, "is_polar": false, "nearest_neighbours_Å": {"Au–Br": 2.44}, "neighbours": {"Au1": "6 Br (2 at 2.44 to 2.46 and 4 at 2.88 to 3.33 Å, the nearest two 172° apart) and 1 Au at 3.25 Å", "Au2": "5 Br (4 at 2.45 to 2.54 and 1 at 3.40 Å) [AuBr₄ square; 1 more Br at 3.67 Å]", "Br1": "3 Au (1 at 2.47, 1 at 2.88 and 1 at 3.33 Å, the nearest two 164° apart)", "Br2": "4 Au (1 at 2.45 and 3 at 3.19 to 3.40 Å)", "Br3": "2 Au at 2.46 and 2.49 Å (101° apart)", "Br4": "2 Au at 2.44 and 2.54 Å (101° apart)"}, "lowest_mixture_of_other_formulas": [{"formula": "AuBr3", "space_group": "P2_1/c", "share_of_atoms": 0.889, "formation_energy_eV_per_atom": -0.172, "structure_is_from": "the Materials Project"}, {"formula": "Au", "share_of_atoms": 0.111}], "energy_above_that_mixture_meV_per_atom": 2}, "notes_on_the_results": {"notes": ["DFT reaches this structure both by itself and after a learned potential has taken the relaxation's first steps. No distortion of lower symmetry was looked for, except any that an order of spins or orbitals brings, so the crystal may be unstable against one.", "Through its 6 Br, Au1 shares edges with 5 Au, and corners with 2 Au (Au–Br–Au 156 to 164°). Through its 5 Br, Au2 shares edges with 4 Au, and corners with 2 Au (Au–Br–Au 156 to 164°).", "The strongest bonds, judged by their lengths, form chains, and the shortest contact between those is Au–Br at 3.19 Å.", "Learned potentials relaxed some other structures of this formula and put them higher, and DFT didn't calculate them, so one may still be lower.", "No moments survive from a start with parallel spins.", "The band gap is indirect, from a point near k = (0.19, 0.13, −0.11) to a point near k = (0.03, 0.42, 0.38). The least direct gap lies at a point near k = (0.26, 0.12, −0.02). Here k is in the reciprocal axes of the conventional cell.", "In our tests on compounds of Rh, Ir, Pd, Pt or Au with oxygen or a halogen, so narrow a gap in r²SCAN+rVV10 was typically 45 to 65% narrower than HSE06's, which may itself be too wide."]}, "run_times": {"relaxation_and_ground_state": ["The learned potential PET-MAD, first guess at the structure, which DFT may not use (12 atoms): 40 s on 4 vCPUs (AMD EPYC).", "r²SCAN+rVV10 single point, 4 runs (12 atoms): from 5 s (3×3×3 k-mesh, spin-polarised) to 17 s (192 k-points) on 16 vCPUs, summing to 47 s.", "r²SCAN+rVV10 single point (12 atoms, 36 k-points): 23 s on 4 vCPUs (Intel Xeon).", "r²SCAN+rVV10 relaxation, 5 runs (12 atoms): from 8 s (3×3×3 k-mesh, 9 steps) to 28 s (60 k-points, 15 steps) on 16 vCPUs, summing to 64 s.", "r²SCAN+rVV10 single point with band energies, 2 runs (12 atoms, 80 k-points): 7 s (bands at 75 k-points) and 14 s (bands at 198 k-points) on 16 vCPUs.", "r²SCAN+rVV10+SOC single point with band energies (12 atoms, 36 k-points, bands at 16 k-points): 26 s on 16 vCPUs (Intel Xeon).", "Together these used 46 vCPU-minutes."]}}